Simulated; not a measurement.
{"material": "Pm-3m LaB₆(111) on P-6m2 TaN(11-20)", "family": "joints between two conductors", "design": {"substrate": "TaN P-6m2", "film": "LaB6", "fit": 1}, "method": "One abrupt interface between two stoichiometric slabs in vacuum, at 0 K, with the film strained to the substrate. Indices are on the axes of each space group's standard setting. Each crystal was relaxed beforehand in r²SCAN+rVV10 in VASP. The learned potential PET-MAD ranked its faces and endings, and with D3 chose the arrangement, and but for magnetic metals and some other magnets set the film's thinning and inner displacements and each slab's far face, which DFT holds as they are. r²SCAN+rVV10 in our DFT code (PAW, 480 eV, dipole correction) relaxed up to 6 Å on each side of the interface, and the same atoms of each slab alone, for up to three pairs of endings. The values are those of the pair with the highest work of separation less the cost of its two cuts, which is the potential's less what the bare slabs gain in DFT.", "check_against_measurements": {"summary": "The works were compared with published values for 30 pairs. The 6 pairs of solid elements, whose values rest on estimated surface energies, were 0.27 J/m² off (root mean square), but the 24 of a metal on a carbide, nitride or boride, mostly measured as liquid drops and then raised by 28% (the median by which the solid metals' calculated surface energies exceed their liquids' measured surface tensions), were 1.3 J/m² too high on average, and their differences hardly beat predicting none (1.15 against 1.26 J/m²). The work functions of 41 faces, nearly all of elements, were 0.31 eV off, and 0.11 eV too low on average. Works between other compounds, and the distance, are unchecked. About a fifth of the library was added after this comparison: most of its magnets, ordered alloys and semimetals, every crystal of over 24 atoms, and those with Pr, Nd or a noble gas.", "properties": {"work of separation": {"bar": "missed, with an error in a change of 1.18 J/m², against a bar of 0.45 and 1.44 for predicting no change", "least_change_taken_as_resolved": "1.45 J/m²"}, "contact potential": {"bar": "missed, with an error in a change of 0.41 eV, against a bar of 0.30 and 0.82 for predicting no change", "least_change_taken_as_resolved": "0.45 eV"}}}, "warnings": ["Nothing tests how far the two crystals would react in time, or whether this interface could be grown. Other faces, endings or oxygen contents can give very different values."], "substrate": {"formula": "TaN", "space_group": "P-6m2", "lattice_lengths_A": [2.931, 2.931, 2.881], "face": "(11-20)", "cells_in_the_ending": 1, "outer_planes_before_relaxing": "TaN, TaN at 1.5 Å, TaN at 2.9 Å", "on_the_relaxed_bare_face": "each element's outermost atom lies at a depth of 0.0 Å for Ta and 0.1 Å for N", "bare_work_function_eV": 4.68}, "film": {"formula": "LaB6", "space_group": "Pm-3m", "lattice_lengths_A": [4.148, 4.148, 4.148], "face": "(111)", "cells_in_the_ending": 1, "outer_planes_before_relaxing": "B₃, La at 0.5 Å, B₃ at 1.0 Å, B₃ at 2.4 Å", "on_the_relaxed_bare_face": "each element's outermost atom lies at a depth of 0.0 Å for B and 0.5 Å for La", "note": "The lattice lengths are the unstrained crystal's, and the bare levels the strained film's.", "bare_work_function_eV": 3.93}, "fit": "1 cell of LaB₆(111) on 2 of TaN(11-20), with [1-10] along [0001], in 29.2 Å² and 67 atoms; the film is strained by −0.1% and −1.8% in the plane and +0.7% along its normal", "values": {"work_of_separation_J_per_m2": 3.31, "shortest_distance_across_A": 2.24, "contact_potential_eV": -0.75}, "standard_errors": {}, "definitions": {"work_of_separation_J_per_m2": "The energy to part the interface into two relaxed slabs, with the film still strained.", "shortest_distance_across_A": "The shortest distance between an atom of the substrate and one of the film.", "contact_potential_eV": "The film's work function less the substrate's, on the bare faces that join."}, "search": ["the learned potential PET-MAD, with D3's dispersion, relaxed 32 placings, and has a work of separation of 3.40 J/m² for this one", "TaN ends, before relaxing and in one cell of its face, in TaN, TaN at 1.5 Å, TaN at 2.9 Å", "LaB₆ ends, before relaxing and in one cell of its face, in B₃, La at 0.5 Å, B₃ at 1.0 Å, B₃ at 2.4 Å"], "other_endings": [], "bonding": "shortest distance across 2.24 Å (B–Ta, the film's atom first); contacts within 1.17 times their covalent radii and 0.7 Å of both atoms' shortest: B–Ta 23.9 per nm² at 2.24–2.80 Å, La–N 6.8 per nm² at 2.76 Å", "structure": {"cell_A": [[-5.762, 0.0, 0.0], [-2.881, -5.076, 0.0], [0.0, 0.0, 35.84]], "symbols": "Ta N Ta N Ta N Ta N Ta N Ta N Ta N Ta N Ta N Ta N Ta N Ta N Ta N Ta N Ta N Ta N B B B La B B B B B B La B B B B B B La B B B B B B La B B B B B B La B B B", "substrate_atoms": 32, "positions_from_the_learned_potential_A": [[-5.76, -2.67, 6.75], [-4.32, -4.14, 6.79], [-5.76, -5.07, 8.07], [-4.32, -1.69, 8.09], [-5.76, -2.54, 9.59], [-4.32, -4.23, 9.6], [-5.76, -5.08, 11.04], [-4.32, -1.68, 11.04], [-5.76, -2.54, 12.51], [-4.32, -4.22, 12.5], [-5.76, -5.07, 13.94], [-4.33, -1.69, 13.94], [-5.76, -2.51, 15.49], [-4.3, -4.24, 15.44], [-2.88, -0.07, 16.75], [-4.27, -1.65, 16.74], [-2.88, -2.67, 6.75], [-7.2, -4.14, 6.79], [-8.64, -5.07, 8.07], [-1.44, -1.69, 8.09], [-2.88, -2.54, 9.59], [-7.2, -4.23, 9.6], [-8.64, -5.08, 11.04], [-1.44, -1.68, 11.04], [-2.88, -2.54, 12.51], [-7.21, -4.22, 12.51], [-5.76, -0.01, 13.99], [-1.44, -1.69, 13.94], [-2.88, -2.57, 15.46], [-7.23, -4.25, 15.45], [-5.76, -0.16, 17.07], [-1.49, -1.65, 16.74], [-3.69, -2.07, 29.09], [-2.09, -2.07, 29.09], [-2.89, -3.46, 29.09], [-5.77, -4.21, 28.68], [-4.92, -1.32, 28.34], [-0.86, -1.32, 28.34], [-2.89, -4.91, 28.34], [-0.87, -0.32, 26.86], [-4.91, -0.32, 26.86], [-5.77, -1.82, 26.86], [-2.89, -2.5, 26.32], [-4.9, -4.7, 25.87], [-6.64, -4.71, 25.87], [-5.77, -3.18, 25.88], [-6.65, -3.7, 24.43], [-4.91, -3.67, 24.43], [-2.87, -0.13, 24.42], [-5.77, -0.81, 23.95], [-2.03, -3.0, 23.44], [-3.76, -2.99, 23.44], [-2.88, -1.48, 23.43], [-3.75, -2.0, 21.99], [-2.02, -2.01, 21.99], [-2.89, -3.52, 22.03], [-5.77, -4.2, 21.44], [-4.91, -1.32, 21.01], [-0.87, -1.32, 21.01], [-2.89, -4.88, 21.08], [-0.88, -0.23, 19.64], [-4.9, -0.23, 19.64], [-5.77, -1.76, 19.52], [-2.88, -2.44, 18.97], [-4.86, -4.55, 18.7], [-6.68, -4.55, 18.7], [-5.77, -3.2, 18.71]], "relaxed_positions_A": [[-5.76, -2.67, 6.75], [-4.32, -4.14, 6.79], [-5.76, -5.07, 8.07], [-4.32, -1.69, 8.09], [-5.76, -2.54, 9.59], [-4.32, -4.23, 9.6], [-5.76, -5.08, 11.04], [-4.32, -1.68, 11.04], [-5.76, -2.53, 12.52], [-4.32, -4.22, 12.5], [-5.76, -5.07, 13.94], [-4.33, -1.7, 13.97], [-5.76, -2.5, 15.51], [-4.3, -4.22, 15.45], [-2.88, -0.04, 16.76], [-4.27, -1.61, 16.76], [-2.88, -2.67, 6.75], [-7.2, -4.14, 6.79], [-8.64, -5.07, 8.07], [-1.44, -1.69, 8.09], [-2.88, -2.54, 9.59], [-7.2, -4.23, 9.6], [-8.64, -5.08, 11.04], [-1.44, -1.68, 11.04], [-2.88, -2.54, 12.52], [-7.21, -4.22, 12.5], [-5.76, 0.0, 13.99], [-1.44, -1.7, 13.97], [-2.88, -2.55, 15.47], [-7.23, -4.22, 15.45], [-5.77, -0.1, 17.02], [-1.5, -1.61, 16.75], [-3.68, -2.07, 29.15], [-2.07, -2.07, 29.15], [-2.88, -3.46, 29.15], [-5.76, -4.21, 28.74], [-4.9, -1.32, 28.4], [-0.85, -1.32, 28.4], [-2.88, -4.91, 28.4], [-0.86, -0.32, 26.92], [-4.9, -0.32, 26.92], [-5.76, -1.82, 26.91], [-2.87, -2.5, 26.38], [-4.89, -4.7, 25.93], [-6.63, -4.71, 25.93], [-5.76, -3.18, 25.94], [-6.64, -3.71, 24.49], [-4.9, -3.67, 24.49], [-2.86, -0.13, 24.48], [-5.76, -0.81, 24.0], [-2.01, -3.01, 23.5], [-3.75, -2.99, 23.5], [-2.87, -1.48, 23.5], [-3.75, -1.99, 22.06], [-2.01, -2.0, 22.06], [-2.88, -3.51, 22.08], [-5.76, -4.18, 21.49], [-4.89, -1.3, 21.08], [-0.87, -1.3, 21.08], [-2.88, -4.87, 21.13], [-0.87, -0.24, 19.68], [-4.89, -0.24, 19.68], [-5.76, -1.78, 19.62], [-2.88, -2.39, 19.01], [-4.84, -4.56, 18.73], [-6.68, -4.55, 18.73], [-5.76, -3.19, 18.79]], "largest_force_eV_per_A": 0.056}, "run_times": ["structure search with the learned potential PET-MAD and D3 (67 atoms): 200 s on 16 vCPUs (AMD EPYC).", "r²SCAN+rVV10 relaxation of a slab in our DFT code, 3 runs (32 to 67 atoms): 54 to 114 s each on 16 vCPUs (AMD EPYC, Intel Xeon).", "r²SCAN+rVV10 single point of a slab in our DFT code, 3 runs (32 to 67 atoms): 15 to 51 s each on 16 vCPUs (AMD EPYC)."]}